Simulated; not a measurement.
{"formula": "Ga4SbAs3", "space_group": "P-43m", "property": "point defect", "of": {"defect": "O on Sb's site"}, "method": {"name": "DD-RSH-CAM supercell at one k-point, with the atoms relaxed from where r²SCAN+rVV10 left them after a search in PBEsol, and corrected for its size, with r²SCAN+rVV10's changes of energy in a larger supercell of 96 atoms", "program": "VASP 6.6.1, with our DFT code for the band gap and the permittivities, and pydefect 0.10.1 for the correction", "known_error": "Seventeen donors' levels were 0.19 eV from measured ones on average, but the six deeper than 0.1 eV were 0.4 off and the worst 1.7; those tests had no larger supercell and no relaxation in the hybrid."}, "notes": ["Those differ slightly, which adds to the error of any difference between the runs, and can by itself fail a check.", "Charges from +1 to −3 were calculated, in a supercell of 48 atoms whose images lie 10.0 Å apart. There, at one mean-value k-point, away from Γ, VASP relaxed 16 defect structures with PBEsol, and then, with r²SCAN+rVV10, the best at each charge that the defect held. A relaxation stops, often at its first step in the second functional, once it is predicted to gain under 4 meV more in the first or 8 meV in the second, and that gain is counted. One that runs out of steps may have up to 50 meV left. The size correction (after Kumagai and Oba) uses a static permittivity of 13.4, from our DFT code's perturbation theory with r²SCAN. That functional gives this crystal a direct gap of only 0.49 eV, so the permittivity is a rough one, from a coarse k-mesh that avoids the points of high symmetry.", "Only the nearest neighbours are listed, so longer bonds may be left out.", "The remaining notes are on the crystal's structure and ground state.", "With spin–orbit coupling a gap in r²SCAN+rVV10 is usually too narrow, so it needn't be nearer the real one than the gap without."], "caution": "The crystal's structure or ground state is in some doubt; see the notes after the results.", "values": {"host_band_gap_eV": 0.91, "stable_charges": [1, -1], "further_charges_may_be_stable": true, "transition_levels": [{"charges": "+1/-1", "above_valence_band_eV": 0.71, "below_conduction_band_eV": 0.2}]}, "structure": {"cell": {"a": 5.764}, "sites": [["Ga", "4e", 0.2584, 0.2584, 0.2584], ["Sb", "1a", 0, 0, 0], ["As", "3c", 0, 0.5, 0.5]], "relaxed_in": "r²SCAN+rVV10", "starting_structure": "an ordered model of a disordered alloy, made by putting other elements into a structure from the Materials Project or the Crystallography Open Database and relaxing it with the learned potential PET-OMat"}, "ground_state": {"method": "r²SCAN+rVV10", "program": "our DFT code", "energy_above_hull_meV_per_atom": 29, "magnetic_order": "none"}, "notes_on_the_results": {"notes": ["VASP then relaxed the perfect cell and five of the defect's structures in DD-RSH-CAM, on the same lattice but without dispersion forces. The perfect cell's atoms moved by up to 0.01 Å, which gained 0.00 eV, and the defect's structures were given the same moves beforehand. The valence-band top is the perfect cell's highest level, moved by r²SCAN's step from its k-point to the true top. The gap of 0.91 eV is DD-RSH-CAM's by our DFT code on r²SCAN's structure, plus the 0.02 eV by which relaxing widened it at the cell's k-point. These values leave out spin–orbit coupling, which narrows the ground state's gap by 0.14 eV. DD-RSH-CAM's share of exact exchange falls from 100% at short range to 8% at long range, which is the inverse of the crystal's electronic permittivity, and is half way between at 0.4 Å.", "With r²SCAN+rVV10, VASP also relaxed the states that are stable or nearly so in a larger supercell, of 96 atoms whose images lie 14.1 Å apart, and corrected them likewise. That changed their energies by +0.02 eV at +1, −0.14 eV at 0 and −0.09 eV at −1. DD-RSH-CAM wasn't run in that cell, and its energies at those charges are given the same changes.", "As the Fermi level rises through the gap, the defect's charge goes from +1 to −1. (+1/−1) lies 0.71 eV above the valence-band top and 0.20 eV below the conduction-band bottom. It takes more than one electron at once, but there the charge 0 lies 0.08 eV higher, so near that a negative U isn't shown.", "Counting from the valence-band top, the study from r²SCAN+rVV10's energies, in HSE06's gap of 0.8 eV, has (+1/−1) at 0.57 eV. That puts (+1/−1) 0.26 eV below HSE06's conduction-band bottom.", "At a charge of +1, it has 4 Ga at 2.17 Å, where Sb had 4 Ga at 2.57 Å. At a charge of −1, it has 3 Ga at 1.93 to 2.03 Å, where Sb had 4 Ga at 2.57 Å (of which 1 Ga is now 3.15 Å away), and lies 0.8 Å off the site, and one Ga atom has moved 1.2 Å towards the defect's site.", "The defect's own relaxation in DD-RSH-CAM gained 0.01 eV at +1, 0.00 eV at 0, 0.02 eV at −1, 0.04 eV at −2 and 0.04 eV at −3.", "The following capture's numbers are only for information, and aren't settled, since one of its two states isn't counted as stable. At a charge of −1 the defect can capture a hole from the valence-band top, which frees 0.63 eV. The atoms then move, by 10.8 amu^½ Å in mass-weighted distance, and give 0.66 eV to phonons, which is more than that, so it gives off no light. By the forces that set off that motion, the phonons' mean energy is 18 meV, and so the Huang–Rhys factor is 36. The two states' parabolas cross 0.00 eV up, which is the classical barrier to capture without light. Any error in DD-RSH-CAM's gap passes into these energies. This capture is at the level (0/−1), 0.63 eV above the valence-band top and 0.28 eV below the conduction-band bottom. That isn't among the levels above, since the state at a charge of 0 misses being stable by 0.08 eV where it comes nearest. In that state, with one unpaired electron and 45% of the atoms' spin on four Ga, it has 4 Ga at 2.14 Å, where Sb had 4 Ga at 2.57 Å.", "The remaining notes are on the crystal's structure and ground state.", "In r²SCAN+rVV10, a gap as narrow as this crystal's is often half the real one, or less."]}, "run_times": {"this_property": ["Our DFT code, r²SCAN DFPT permittivity and Born charges with their ground state (8 atoms, 256 k-points, further k-points of its own for the field's response): 22 s on 16 vCPUs (AMD EPYC).", "Our DFT code, RPA@r²SCAN dielectric matrix at one q-point with its ground state (8 atoms, 4 k-points, 799 empty bands, 150 eV screening cutoff): 10 s on 16 vCPUs (AMD EPYC).", "Our DFT code, DD-RSH-CAM single point (8 atoms, 5×5×5 k-mesh): 27 s on 16 vCPUs (AMD EPYC).", "Our DFT code, DD-RSH-CAM's screened stand-in single point with band energies (8 atoms, 5×5×5 k-mesh, bands at 1 k-point): 43 s on 16 vCPUs (AMD EPYC).", "Our DFT code, r²SCAN single point, 2 runs (8 atoms): 6 s (54 k-points) and 8 s (256 k-points) on 4 vCPUs (AMD EPYC).", "Our DFT code, r²SCAN single point with band energies, 3 runs (8 atoms): from 4 s (5×5×5 k-mesh, bands at 4 k-points) to 14 s (128 k-points, bands at 48 k-points) on 4 vCPUs (AMD EPYC), summing to 25 s.", "Our DFT code, HSE06 single point with band energies (8 atoms, 5×5×5 k-mesh, bands at 1 k-point): 26 s on 16 vCPUs (AMD EPYC).", "Our DFT code, r²SCAN DFPT permittivity and Born charges with their ground state (8 atoms, 54 k-points): 3.7 min on 4 vCPUs (Intel Xeon Platinum 8259CL).", "Our DFT code, r²SCAN DFPT Γ-point phonons with their ground state (8 atoms, 54 k-points): 6.3 min on 4 vCPUs (AMD EPYC 9R45).", "pydefect, finite-size charge corrections, 24 runs: 1 to 3 s each on 4 vCPUs, summing to 55 s.", "Its runs, timed or not, include those on the perfect crystal, and the semilocal search for the defect's structures."]}}